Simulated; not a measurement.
{"formula": "GaAl2As3", "space_group": "Cc", "property": "doping limits", "method": {"name": "r²SCAN supercells of the charged native defects, at one k-point, corrected for their size, and set against HSE06's band edges", "program": "VASP 6.6.1, with our DFT code for the band edges and the permittivity, and pydefect 0.10.1 for the correction", "known_error": "Where two crystals' limits differed by 0.75 eV or more, the one with the lower value had reached the higher measured carrier density in 26 of 26 p-type pairs, mostly against three oxides, and 36 of 47 n-type ones, and in wide gaps the limits can be too hopeful by 0.7 eV or more."}, "notes": ["The limits are from vacancies of Ga, Al and As; interstitial Ga, Al and As; the antisites As on Ga, As on Al, Ga on As, Ga on Al and Al on As. Net charges are in brackets, with any spin. With its electrons paired, each is taken at its usual charges, or, if it has none, at growing charges of both signs, up to one that is too great for it, and beyond 4 only as far as its ions' full charges lead. Unpaired electrons are tried where one of those states has a level for them. A listed state needn't be the defect's stable one anywhere in the gap, and at a high charge may include carriers that the host traps beside it. The supercell has 48 atoms, and its images lie 10.6 Å apart. There, at one mean-value k-point, away from Γ, VASP relaxed 65 defect structures with PBEsol, and then, with r²SCAN, each defect's best at each charge that it held. A relaxation stops, often at its first step in the second functional, once it is predicted to gain under 4 meV more in the first or 8 meV in the second, and that gain is counted. One that runs out of steps may have up to 50 meV left. The size correction (after Kumagai and Oba) uses a static permittivity of 11.2.", "A limit is the Fermi level at which the first of these native defects costs nothing, and says nothing of whether a dopant dissolves or is shallow.", "The remaining notes are on the crystal's structure and ground state.", "The gap in r²SCAN is typically 20 to 30% too narrow, by our tests."], "structure": {"cell": {"a": 6.948, "b": 12.043, "c": 6.948, "beta": 109.41}, "sites": [["Ga", "4a", 0, 0.0831, 0], ["Al", "4a", 0.0001, 0.2499, 0.4999], ["Al", "4a", 0.4993, 0.0834, 0.4999], ["As", "4a", 0.3745, 0.4166, 0.1248], ["As", "4a", 0.3749, 0.2501, 0.6251], ["As", "4a", 0.3752, 0.0834, 0.125]], "relaxed_in": "r²SCAN", "starting_structure": "a calculated one from the Alexandria database"}, "values": {"host_band_gap_eV": 2.08, "p_type_limit_above_valence_band_eV": -0.45, "n_type_limit_below_conduction_band_eV": -0.15, "growth_for_these_limits": "the best for each doping"}, "ground_state": {"method": "r²SCAN", "program": "our DFT code", "energy_above_hull_meV_per_atom": 3, "magnetic_order": "none"}, "notes_on_the_results": {"notes": ["Aligned by the mean electrostatic potential, HSE06's valence-band top lies 0.21 eV below r²SCAN's, and its conduction-band bottom 0.08 eV above r²SCAN's, whose gap is 1.79 eV with the supercell's settings. The chemical potentials are bounded by the crystal's competing phases, calculated in our DFT code with r²SCAN at 0 K. Any lower form of its own formula is ignored. These energies put the crystal 3 meV per atom above its competing phases of other formulas, which is within the functional's error, so it is taken as level with them, which narrows the chemical potentials' range or fixes them.", "p-type limit: −0.45 eV, counted from the valence-band top into the gap, and so inside the band. Only with the Fermi level there would interstitial Al (3+) and As on Al (2+) cost nothing. This is with chemical potentials, counted from the elements at 0 K, of −0.48 eV for Ga, −0.82 eV for Al and −0.43 eV for As, in equilibrium with solid AlAs from the Materials Project and solid GaAs from the Materials Project.", "In that growth, with the Fermi level at the valence-band top, the formation energies, in the order in which the donors would pin it, are 1.34 eV for interstitial Al (3+), 0.90 eV for As on Al (2+), 0.99 eV for As on Ga (2+), 1.77 eV for interstitial Ga (3+), 2.36 eV for the As vacancy (3+), 2.07 eV for interstitial Ga (2+, spin 1/2), 2.12 eV for interstitial Al (2+, spin 1/2), 3.25 eV for interstitial As (3+), 2.64 eV for the As vacancy (2+, spin 1/2), 1.50 eV for As on Al (+, spin 1/2), 1.53 eV for As on Ga (+, spin 1/2), 3.47 eV for interstitial As (2+, spin 1/2), 2.05 eV for interstitial Ga (+), 2.73 eV for the As vacancy (+) and 3.46 eV for interstitial As (+). Where a defect costs more at a greater charge, by these energies it never takes that charge with the Fermi level in the gap. Interstitial Al (3+) has 4 As at 2.46 Å, 4 Al at 2.97 Å and 2 Ga at 2.98 Å.", "n-type limit: −0.15 eV, counted from the conduction-band bottom into the gap, and so inside the band. Only with the Fermi level there would the Al vacancy (3−) and Ga on As (2−) cost nothing. By HSE06's edges that is too near the edge to tell whether n-type doping is hindered. This is with chemical potentials, counted from the elements at 0 K, of −0.17 eV for Ga, −0.51 eV for Al and −0.74 eV for As, in equilibrium with solid AlAs from the Materials Project and solid GaAs from the Materials Project.", "In that growth, with the Fermi level at the conduction-band bottom, the formation energies, in the order in which the acceptors would pin it, are 0.44 eV for the Al vacancy (3−), 0.29 eV for Ga on As (2−), 0.48 eV for the Ga vacancy (3−), 1.22 eV for the Al vacancy (2−, spin 1/2), 1.87 eV for the As vacancy (3−), 1.27 eV for the Ga vacancy (2−, spin 1/2), 1.39 eV for Al on As (2−), 1.98 eV for the As vacancy (2−, spin 1/2), 1.03 eV for Ga on As (−, spin 1/2), 5.36 eV for interstitial As (3−), 2.03 eV for Al on As (−, spin 1/2), 4.61 eV for interstitial As (2−, spin 1/2), 2.33 eV for the As vacancy (−) and 3.45 eV for interstitial As (−). Where a defect costs more at a greater charge, by these energies it never takes that charge with the Fermi level in the gap. Around the Al vacancy (3−), its 4 nearest As (at first 2.46 Å away) move about 0.25 Å inwards.", "Ga on Al (2−) and Ga on Al (−) are left out, since each doesn't hold that charge here, and gives electrons to the conduction band or to distant atoms. Whether a defect holds a charge was tested only in PBEsol or r²SCAN, so a state that is left out might be held with the Fermi level between r²SCAN's band edge and HSE06's. The n-type limit lies beyond r²SCAN's own band edge, so such a state could pin the Fermi level sooner."]}, "run_times": {"this_property": ["Our DFT code, r²SCAN single point (12 atoms, 36 k-points): 12 s on 4 vCPUs (AMD EPYC).", "Our DFT code, HSE06 single point with band energies (12 atoms, 36 k-points, bands at 1 k-point): 69 s on 16 vCPUs (AMD EPYC).", "Our DFT code, r²SCAN single point with band energies (12 atoms, 80 k-points, bands at 4 k-points): 15 s on 4 vCPUs (AMD EPYC).", "Our DFT code, r²SCAN DFPT Γ-point phonons, permittivity and Born charges with their ground state (12 atoms, 4×4×4 k-mesh, 6×6×6 k-mesh for the density and further k-points of its own for the field's response): 83 s on 16 vCPUs (AMD EPYC).", "pydefect, finite-size charge corrections, 94 runs: 1 to 3 s each on 4 vCPUs, summing to 3.3 min.", "Its runs, timed or not, include those on the perfect crystal, and any on an element, but not those behind its hull of competing phases."]}}